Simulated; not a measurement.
{"formula": "Ca4Ag2N", "space_group": "I4_1/amd", "property": "optical response and colour of a metal", "method": {"name": "r²SCAN", "program": "dft", "known_error": "In our tests on 21 metals, its reflectance near 633 nm missed the measured one by 4 percentage points in the median, but by 19 to 28 in copper, TiN and AuAl₂, and in an earlier test by 38 in VN."}, "notes": ["The spectrum is that of independent particles, without local fields or spin–orbit coupling. The free electrons' damping isn't calculated, but taken as 0.1 eV. The transitions between bands are smeared by 0.1 eV, and their lifetimes, which would smooth peaks and dips, are left out.", "A reflectance is a flat surface's at normal incidence, and the colour is that of its mirror reflection in daylight. They and ε are means over polarisations. The film is free-standing and has that mean ε, and the sunlight is AM1.5G. The sphere is far smaller than the wavelength, and a value for a range is a mean over photon energy.", "r²SCAN puts the filled d bands of Ag too high, so any transitions from them begin too low, in a true metal by some tenths of an eV.", "The lowest plasmon is taken as the first energy at which ε₁ rises through zero with an ε₂ under 2, or under 5 if that zero is sharp. The strongest peak of energy loss can lie far higher."], "structure": {"origin_choice": 2, "cell": {"a": 4.791, "c": 28.995}, "sites": [["Ca", "8e", 0, 0.25, 0.125], ["Ca", "8e", 0, 0.25, 0.7935], ["Ag", "8e", 0, 0.25, 0.2844], ["N", "4a", 0, 0.75, 0.125]], "relaxed_in": "r²SCAN", "starting_structure": "a calculated one, made by putting other elements into a structure from the Materials Project or the Crystallography Open Database and relaxing it with the learned potential PET-OMat"}, "values": {"unscreened_plasma_energy_of_free_electrons_eV": 3.17, "least_unscreened_plasma_energy_over_polarisations_eV": 2.33, "polarisation_of_plasmon_and_onset": "across c", "lowest_plasmon_eV": 1.58, "interband_onset_eV": null, "width_of_clear_window_above_plasmon_eV": 0.0, "reflectance_percent": {"450 nm": 46, "550 nm": 47, "633 nm": 39, "650 nm": 37}, "permittivity_at_633_nm": {"ε1": 5.5, "ε2": 9.6}, "interband_ε2": {"0.5 eV": 36, "0.75 eV": 20, "1 eV": 8.3, "1.25 eV": 4.8, "1.5 eV": 1.6, "2 eV": 10, "3 eV": 4.9, "5 eV": 3.7}, "colour_CIELAB": {"L*": 73, "a*": -5, "b*": 0, "C*": 5}, "sunlight_absorbed_by_an_opaque_piece_percent": 47, "daylight_through_a_10_nm_film_percent": 36, "width_of_hyperbolic_range_eV": 0.0, "absorption_of_a_small_sphere_in_water_um2_per_um3": {"400 to 700 nm": 30, "700 to 1350 nm": 17}, "mean_interband_ε2_from_800_to_2500_nm": 12}, "ground_state": {"method": "r²SCAN", "program": "dft", "energy_above_hull_meV_per_atom": 47, "magnetic_order": "none"}, "notes_on_the_results": {"notes": ["The free electrons' plasma energy is 3.17 eV (3.5 across c and 2.3 along c). The plasmon is given for light polarised across c, where the crystal conducts best. With the transitions between bands, the lowest plasmon lies at 1.58 eV, where that polarisation's ε₁ rises through zero and ε₂, with the free electrons' part, is 2.5. With such a loss a zero counts only if its width is under a fifth of its energy, and this one's width is 0.16 eV, which depends on the assumed damping. By axis, the lowest plasmons are: 1.58 eV across c and 1.53 eV along c.", "Up to 8 eV, the mean ε₂ of the transitions between bands has a local peak of 14 at 2.2 eV. For light polarised across c, the ε₂ of the transitions between bands is already over 1 at 0.3 eV, the lowest energy that is looked at, so no onset is given. It is over 1 at the plasmon, so no clear window, in which it would stay under 1, opens there.", "Between 0.5 and 5 eV, a small sphere of it in water absorbs with its most prominent peak at 1.47 eV, where its cross-section for each volume is 73 μm² per μm³ and ε is −3.5 + 1.9i for the polarisation that absorbs most. The sphere's plasmon needs ε₁ near −3.5 and a small ε₂.", "From 7.71 eV to 8 eV, the highest that is looked at, ε₁ is negative for one polarisation and positive for another, and that is the widest of several such stretches. But to count as hyperbolic it has to be larger in size than ε₂ in both, and no such range is 0.05 eV wide. Within that stretch it comes nearest at 7.99 eV, where ε is 0.84 + 2.1i across c and −0.42 + 2.4i along c."]}, "run_times": {"this_property": ["r²SCAN single point with independent-particle optics (14 atoms, 243 k-points, 218 bands, k·p interpolation between the k-points): 2.6 min on 4 vCPUs (AMD EPYC)."]}}